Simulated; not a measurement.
{"formula": "BaYMnS4", "space_group": "P-1", "property": "magnetic ordering temperature, exchange couplings and magnons", "method": {"name": "r²SCAN fit to collinear orders' energies, with a classical Monte Carlo", "program": "The DFT code and UppASD 6.0.2", "known_error": "On insulators in our tests, it came within a quarter of the measured ordering temperature for 8 of 17, and was mostly too high."}, "notes": ["These values belong to the calculated collinear order, which may well not be the real one, and another order would have others.", "The couplings are from the energies of collinear orders, with the relaxed crystal held. 20 runs were made, in cells of up to 56 atoms. The k-meshes have 16 to 36 points.", "The Curie–Weiss temperature is much rougher than an ordering temperature, and can have the wrong sign where couplings compete.", "A coupling's neighbours are the number of such pairs that an atom of its first site has, on average.", "With the same couplings, quantum spins S would have mean-field and Curie–Weiss temperatures (S + 1)/S times as large as these classical ones.", "For Cr, Mn, Fe and Ni, r²SCAN's couplings are about 1.2 to 2.2 times too strong (judging by Alaei et al., arXiv:2504.15764). Classical spins order too low, which partly hides that in the temperature.", "The remaining notes are on the crystal's structure and ground state.", "r²SCAN can choose the wrong magnetic order, or give one to a crystal that really has none."], "caution": "Some of these results are doubtful; see the notes after them.", "values": {"neel_temperature_K": null, "mean_field_temperature_K": 145, "curie_weiss_temperature_K": -72, "model_keeps_the_order": null, "magnon_bandwidth_meV": null, "mean_spins_with_what_they_induce_μB": {"Mn": 4.0}, "chief_couplings": [{"pair": "Mn–Mn", "distance_Å": 4.69, "neighbours": 1, "spins": "parallel", "J_meV": 3.2}, {"pair": "Mn–Mn", "distance_Å": 5.82, "neighbours": 1, "spins": "parallel", "J_meV": 2.0}, {"pair": "Mn–Mn", "distance_Å": 5.89, "neighbours": 1, "spins": "opposed", "J_meV": 0.9}, {"pair": "Mn–Mn", "distance_Å": 6.31, "neighbours": 2, "spins": "opposed", "J_meV": -9.8}, {"pair": "Mn–Mn", "distance_Å": 6.31, "neighbours": 1, "spins": "parallel", "J_meV": 1.5}, {"pair": "Mn–Mn", "distance_Å": 6.36, "neighbours": 1, "spins": "opposed", "J_meV": 1.1}, {"pair": "Mn–Mn", "distance_Å": 6.68, "neighbours": 2, "spins": "opposed", "J_meV": -5.5}, {"pair": "Mn–Mn", "distance_Å": 8.79, "neighbours": 2, "spins": "parallel", "J_meV": 1.3}, {"pair": "Mn–Mn", "distance_Å": 9.12, "neighbours": 2, "spins": "opposed", "J_meV": 0.29}]}, "structure": {"cell": {"a": 6.307, "b": 6.685, "c": 8.542, "alpha": 72.45, "beta": 89.95, "gamma": 85.06}, "sites": [["Ba", "2i", 0.2461, 0.259, 0.4395], ["Y", "2i", 0.2097, 0.2442, 0.9418], ["Mn", "2i", 0.2666, 0.7652, 0.8256], ["S", "2i", 0.0067, 0.9865, 0.2251], ["S", "2i", 0.2287, 0.5553, 0.0883], ["S", "2i", 0.2518, 0.5654, 0.6497], ["S", "2i", 0.4972, 0.9944, 0.2094]], "relaxed_in": "r²SCAN", "starting_structure": "a calculated one from the Alexandria database"}, "ground_state": {"method": "r²SCAN", "program": "dft", "energy_above_hull_meV_per_atom": 98, "magnetic_order": "antiferromagnetic"}, "notes_on_the_results": {"notes": ["Some of its fitted couplings may be false, so none of these values can be relied on.", "They are fitted to E = −Σ J e·e over pairs of unit vectors, so a positive J favours parallel spins. There are 13 couplings, out to 9.1 Å, which take in those of longer bonds. Of the couplings, 4 are too small to tell from none, and taken as none. The fit misses the energies by 0.44 meV per spin, where those energies span 37 meV per spin. So large a misfit could hide weak couplings that matter, so the results are rough.", "All of one atom's couplings add up to: Mn +37.3 meV. In such a sum each counts as positive where it favours this order. In the model, parallel spins lie 28 meV per spin above this order, with the structure held.", "Cooled in UppASD, the model ends in another collinear order, 0.15 meV per spin below this order. That gain is 0.8% of the cooled state's energy. In that state the Mn–Mn pairs at 6.31 Å that are parallel in this order have a mean cosine of −1.00, and the Mn–Mn pairs at 6.36 Å that are opposed in this order have a mean cosine of +1.00. The gain is under twice what the fit misses its own energies by, so it doesn't show which state is really lower.", "In a classical Monte Carlo (UppASD) the cooled state orders at 86 K, against 145 K in mean field. Since that state isn't the collinear order that was calculated, only the mean-field figure, which is nearly the same for both, is given as a value. In one direction the order has next to no stiffness, so the Monte Carlo's figure depends much on the shape of the sample that was simulated, and isn't given as a value.", "The fit has strong couplings of opposite signs at about 6.3 Å. They may stand in for a longer bond that it lacks, in which case its ordering temperature and magnons may be far off.", "The remaining notes are on the crystal's structure and ground state.", "The crystal's relaxation began in space group P2_1/m with 14 atoms in the primitive cell, and didn't keep that symmetry.", "Without a U, the gap in r²SCAN of a compound with moments on an open d shell can be several times too narrow."]}, "run_times": {"this_property": ["r²SCAN single point, 20 runs (spin-polarised): from 25 s (28 atoms, 36 k-points) to 66 s (56 atoms, 16 k-points) on 16 vCPUs, summing to 13 min.", "UppASD, classical Heisenberg Monte Carlo temperature scan with the model's ground state (4 spins and 26 couplings per cell, supercells of some thousands of spins): 37 s on 16 vCPUs (AMD EPYC).", "Together these used 3.6 vCPU-hours."]}}